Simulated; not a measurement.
{"formula": "ZrAu2", "space_group": "I4/mmm", "property": "relaxed structure and ground state", "method": {"name": "PBE", "program": "dft", "in_general": "The crystal is relaxed with density functional theory in a plane-wave PAW code, using PBE, a GGA functional, with spin. DFT starts from a learned potential's guess (PET-MAD or PET-OMat) where that lies near the starting structure, and from the starting structure too where the guess goes far. A few collinear magnetic orders are tried wherever a moment survives, and the relaxation keeps the starting symmetry unless such an order lowers it. All this is at 0 K, for perfectly ordered crystals, without zero-point energy, spin–orbit coupling, a Hubbard U or long-range dispersion forces."}, "structure": {"cell": {"a": 3.596, "c": 8.849}, "sites": [["Zr", "2a", 0, 0, 0], ["Au", "4e", 0, 0, 0.332]], "relaxed_in": "PBE", "starting_structure": "a calculated one from the Materials Project", "before_relaxation": {"space_group": "I4/mmm", "cell": {"a": 3.57, "c": 8.831}, "sites": [["Zr", "2a", 0, 0, 0], ["Au", "4e", 0, 0, 0.3317]]}}, "values": {"volume_Å3_per_atom": 19.07, "density_g_per_cm3": 14.08, "formation_energy_eV_per_atom": -0.606, "band_gap_eV": 0.0, "magnetic_order": "none"}, "notes_on_the_results": {"notes": ["Relaxed ZrAu₂: space group I4/mmm, 3 atoms in the primitive cell, 19.07 Å³ per atom, 14.08 g/cm³", "Neighbours: Zr has 10 Au at 2.94 Å and 4 Zr at 3.60 Å. Au has 5 Au (4 at 2.93 and 1 at 2.97 Å) and 5 Zr at 2.94 Å.", "Formation energy: −0.606 eV per atom, from hcp Zr (space group P6_3/mmc) and fcc Au (space group Fm-3m).", "Magnetism: no moments. No lower state came from starting with parallel or opposed spins.", "Band gap (PBE): none, so it is a metal. The density of states at the Fermi level, averaged over about 0.1 eV, is 0.63 per eV per atom."]}, "run_times": {"this_calculation": ["PBE single point, 8 runs: from 4 s (3 atoms, 147 k-points, spin-polarised) to 7 s (6 atoms, 288 k-points, spin-polarised, light settings) on 4 vCPUs (AMD EPYC), summing to 41 s.", "PBE relaxation, 2 runs (3 atoms): 5 s (600 k-points, 6 steps) and 12 s (4,000 k-points, 5 steps) on 4 vCPUs (AMD EPYC).", "PBE single point with band energies (3 atoms, 864 k-points, bands at 336 k-points): 17 s on 4 vCPUs (AMD EPYC).", "Together these used 5.0 vCPU-minutes."]}}